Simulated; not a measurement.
{"formula": "Sr5Ca5Mg2", "space_group": "C2/m", "property": "Bader charges", "method": {"name": "r²SCAN, with Bader's analysis of the density", "program": "our DFT code", "known_error": "In our tests on over 100 crystals, our DFT code's and VASP's mean charges of an element differed by 0.01 e in the median, and by about 0.3 e at most, in perchlorates, where our DFT code's match a calculation with all the electrons."}, "notes": ["Sites are numbered by element in the order of the structure's list, and are given only where an element's atoms differ by 0.05 e or more.", "A Bader charge is not an oxidation state: in a salt it's usually smaller, and in an alloy it also counts how the atoms share the space.", "Our own script averages the atoms' charges, and gives any maximum of the density on a bond between two like atoms of a non-metal or metalloid to those atoms.", "Electrons between the atoms, as in an electride, count as an atom's unless the density has a maximum there."], "values": {"mean_charges_e": {"Sr": 0.78, "Ca": 0.08, "Mg": -2.17}, "charges_of_unlike_sites_e": {"Sr1": 0.37, "Sr2": 0.93, "Sr3": 0.85, "Ca1": -0.45, "Ca2": 0.48, "Ca3": -0.04}, "mean_basin_volumes_Å3": {"Sr": 34.4, "Ca": 44.6, "Mg": 68.4}}, "structure": {"cell": {"a": 17.733, "b": 5.952, "c": 11.7, "beta": 120.5}, "sites": [["Sr", "2a", 0, 0, 0], ["Sr", "4i", 0.1074, 0, 0.7901], ["Sr", "4i", 0.1647, 0, 0.4935], ["Ca", "2d", 0, 0.5, 0.5], ["Ca", "4i", 0.2457, 0, 0.21], ["Ca", "4i", 0.424, 0, 0.7725], ["Mg", "4i", 0.3478, 0, 0.9958]], "relaxed_in": "r²SCAN", "starting_structure": "a calculated one from the Alexandria database"}, "ground_state": {"method": "r²SCAN", "program": "our DFT code", "energy_above_hull_meV_per_atom": 65, "magnetic_order": "none"}, "run_times": {"this_property": ["Our DFT code, r²SCAN single point with Bader charges (12 atoms, 200 k-points): 17 s on 16 vCPUs (Intel Xeon)."]}}